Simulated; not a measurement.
{"formula": "CaVO3", "space_group": "C2/c", "property": "altermagnetism and spin splitting", "method": {"name": "r²SCAN+U (U = 1 eV on V)", "program": "dft", "known_error": "Its classing of a given order agreed with a second analysis for all 137 antiferromagnets in our tests, so it is as sure as the calculated order and structure."}, "notes": ["The remaining notes are on the crystal's structure and ground state.", "r²SCAN+U can choose the wrong magnetic order, or give one to a crystal that really has none.", "A U can give moments to a compound with one d electron that really has none, as it does the metal SrVO₃, and VO₂, whose ions really pair.", "With a U, an order of the d orbitals can distort a crystal far more than it really does."], "caution": "The crystal's structure or ground state is in some doubt; see the notes after the results.", "values": {"is_altermagnet": false, "largest_spin_moment_within_a_sphere_μB": 0.75, "best_other_order_less_best_altermagnet_meV_per_magnetic_atom": null}, "structure": {"cell": {"a": 9.351, "b": 5.31, "c": 5.215, "beta": 123.67}, "sites": [["Ca", "4e", 0, 0.2411, 0.25], ["V", "4c", 0.25, 0.25, 0], ["O", "4e", 0, 0.791, 0.25], ["O", "8f", 0.2335, 0.4425, 0.6896]], "relaxed_in": "r²SCAN+U (U = 1 eV on V)", "starting_structure": "a calculated one from the Open Quantum Materials Database"}, "ground_state": {"method": "r²SCAN+U", "program": "dft", "energy_above_hull_meV_per_atom": 11, "magnetic_order": "antiferromagnetic"}, "notes_on_the_results": {"notes": ["In the calculated order, spins are parallel out to 3.72 Å, and opposed in all of the V–V pairs at 3.89 Å and in none at 5.22 Å. The real crystal's pattern can be another.", "It isn't an altermagnet, since a translation takes one spin's atoms to the other's, which makes the two spins' bands the same at every k-point.", "The remaining notes are on the crystal's structure and ground state.", "The starting structure has space group R-3c with 10 atoms in the primitive cell.", "The crystal lies 11 meV per atom above another structure of this formula, one from the Materials Project in space group P2_1/c.", "The search for the ground state also went on from the structure and moments of another calculation of this crystal, which had ended lower than its usual starts, and whose times aren't counted here. That calculation began from its own structure, in space group C2/c, which may have been a measured one."]}}